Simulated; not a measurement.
{"formula": "Fr2Th(AsO4)2", "space_group": "I4_1/amd", "property": "relaxed structure and formation energy", "method": {"name": "r²SCAN", "program": "our DFT code", "known_error": "On oxides and halides in our tests, it missed measured formation enthalpies by 0.07 eV per atom and volumes by 1% on average."}, "notes": ["A learned potential took the relaxation's first steps, and DFT finished it. No distortion of lower symmetry was looked for, except any that an order of spins or orbitals brings, so the crystal may be unstable against one.", "The values with spin–orbit coupling rest on a further run, with no atom moved. All the others leave it out. In our tests on ThN and ThTe, the coupling raised the formation energy by 0.01 eV per atom in our DFT code, but by 0.06 and 0.03 in VASP.", "The hull is built from a list of measured and predicted phases of these elements, in the same method. Most of those were relaxed by a learned potential and then loosely by DFT, which in a few left the potential's cell as it was.", "A label such as O1 counts that element's sites, in the structure's order.", "Our list of phases has no other structure of this formula, so none was compared.", "Nearly all the compounds of Fr from which the hull is built are copies of like elements' compounds, so a missing competing phase is likelier than usual.", "The gap in r²SCAN is typically 20 to 30% too narrow, by our tests."], "values": {"formation_energy_eV_per_atom": -2.262, "energy_above_hull_meV_per_atom": 0, "band_gap_eV": 4.07, "gap_is_direct": false, "least_direct_gap_eV": 4.2, "density_g_per_cm3": 6.2, "volume_Å3_per_atom": 19.68, "magnetic_order": "none", "formation_energy_with_spin_orbit_eV_per_atom": -2.263, "band_gap_with_spin_orbit_eV": 4.06, "least_direct_gap_with_spin_orbit_eV": 4.14, "dimensions_of_bonding": 3, "is_polar": false, "nearest_neighbours_Å": {"As–O": 1.69, "Th–O": 2.38, "Fr–O": 3.06}, "neighbours": {"Fr": "8 O (4 at 3.06 and 4 at 3.54 Å) [4 more O at 4.22 Å]", "Th": "8 O (4 at 2.38 and 4 at 2.53 Å)", "As": "4 O at 1.69 Å [AsO₄ tetrahedron, angles 100 to 112°]", "O1": "1 As at 1.69 Å, 1 Th at 2.38 Å and 2 Fr at 3.54 Å", "O2": "1 As at 1.69 Å, 1 Th at 2.53 Å and 2 Fr at 3.06 Å"}, "shortest_distances_of_other_pairs_Å": {"Fr–Fr": 3.72}, "lowest_mixture_of_other_formulas": [{"formula": "Fr4As2O7", "space_group": "C2/c", "share_of_atoms": 0.5, "formation_energy_eV_per_atom": -1.743, "structure_is_by_analogy": true}, {"formula": "Th4(As2O7)(AsO4)4", "space_group": "Pmc2_1", "share_of_atoms": 0.423, "formation_energy_eV_per_atom": -2.388, "structure_is_by_analogy": true}, {"formula": "ThO2", "space_group": "Fm-3m", "share_of_atoms": 0.077, "formation_energy_eV_per_atom": -4.194, "structure_is_from": "the Materials Project"}], "energy_above_that_mixture_meV_per_atom": -58}, "structure": {"origin_choice": 2, "cell": {"a": 7.44, "c": 18.494}, "sites": [["Fr", "8c", 0, 0, 0], ["Th", "4b", 0, 0.25, 0.375], ["As", "8e", 0, 0.25, 0.1994], ["O", "16h", 0, 0.0666, 0.6047], ["O", "16h", 0, 0.0755, 0.2579]], "relaxed_in": "r²SCAN", "before_relaxation": {"source": "a guess, made by putting other elements into another crystal's structure, with its cell estimated from like compounds, by learned potentials and a fit to DFT's volumes", "space_group": "I4_1/amd", "origin_choice": 2, "cell": {"a": 7.423, "c": 18.799}, "sites": [["Fr", "8c", 0, 0, 0], ["Th", "4b", 0, 0.25, 0.375], ["As", "8e", 0, 0.25, 0.2006], ["O", "16h", 0, 0.0658, 0.604], ["O", "16h", 0, 0.0726, 0.2584]]}}, "notes_on_the_results": {"notes": ["Through its 8 O, Th shares edges with 2 As, and corners with 4 As. Through its 4 O, As shares an edge with 1 Th, and corners with 2 Th. That count leaves out Fr.", "The formation energy is relative to bcc Fr (a calculated form, as the solid has never been made), fcc Th, black As (not its usual form) and O₂ molecules.", "The relaxed crystal is itself among the listed phases, one built by analogy with a form of Cs₂ThAs₂O₈.", "Francium and thorium have no stable isotopes, so this crystal is radioactive.", "No moments survive from a start with parallel spins.", "The band gap is indirect, from the zone-boundary point k = (0.5, 0, 0.5) to Γ. The least direct gap lies at Γ. Here k is in the reciprocal axes of the conventional cell."]}, "run_times": {"relaxation_and_ground_state": ["The learned potential PET-MAD, first guess at the structure, which DFT may not use (26 atoms): 12 s on 4 vCPUs (AMD EPYC).", "Our DFT code, r²SCAN single point, 3 runs (26 atoms): from 32 s (16 k-points) to 2.2 min (3×3×3 k-mesh, spin-polarised) on 4 vCPUs (Intel Xeon), summing to 3.6 min.", "Our DFT code, r²SCAN relaxation (26 atoms, 3×3×3 k-mesh, 8 steps): 50 s on 16 vCPUs (Intel Xeon).", "Our DFT code, r²SCAN single point with band energies, 2 runs (26 atoms, 3×3×3 k-mesh): 15 s (bands at 16 k-points) and 27 s (bands at 40 k-points) on 16 vCPUs (Intel Xeon).", "Our DFT code, r²SCAN+SOC single point with band energies (26 atoms, 16 k-points, bands at 9 k-points): 2.7 min on 16 vCPUs (Intel Xeon).", "Together these used 83 vCPU-minutes."]}}